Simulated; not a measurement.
{"subject": "A step of wet etching: the Si–C bond of Si(OH)₃–CH₂SiH₃, attacked in water by peracetic acid, as an oxidant, with 3 further water molecules", "context": "The cluster is a free molecule that stands for one site of SiC or SiCO, with no lattice to hold it. The etchant is met in mixtures of HF, H₂O₂ and acetic acid. Clusters and etchants are crossed systematically, so this needn't be a workable etch, and one step's rate isn't a film's etch rate.", "cluster_smiles": "O[Si:1](O)(O)[CH2:2][SiH3]", "etchant_smiles": "[OH:3][O:4]C(C)=O", "numbered_atoms": "1 is the centre, 2 leaves it, and 3 or an atom like it attacks, and parts from 4. Protons on N, O, S and halogens are free to move, so the names are of the starting forms.", "total_charge": 0, "method": {"search": "A learned potential (OrbMol-v2), with a correction for the solvent that we fitted to DFT, searched at random for the complexes, intermediates and saddles, with protons passing directly or by way of the other molecules. It kept only paths on which the named etchant breaks the named bond, though a water may bind the centre too, and which leave the cluster's other bonds whole. So an attack by another of the molecules, on another bond or on a capping group may be faster. Most of that search ran on a quicker network that we taught to copy the potential, which then refined the lowest. All structures are closed shells, so no path by way of radicals, or of the solid's own electrons and holes, was searched.", "structures_and_vibrations": "B3LYP-D4 in PySCF, in a C-PCM continuum of water with SMD's radii (but at least 2 Å for metals), then converged the lowest candidates, followed each saddle downhill to both its ends by relaxations in short steps, and gave the vibrations, by differences of its forces. Its basis is def2-SVP on H to F, and def2-TZVP on heavier atoms without the main groups' f functions, with diffuse functions on N, chalcogens and halogens. Every structure, vibration and energy here is from DFT or beyond. ", "energies": "Final energies are single points by PySCF, in the def2-TZVPD basis with density fitting, in SMD's continuum of water at 25 °C, with SMD18's radii for Br and I and at least 2 Å for each metal. Elements past Kr have def2's scalar-relativistic core potentials, and there is no other relativity, no spin–orbit coupling and no counterpoise correction. The second continuum is C-PCM, with 1.2 times the van der Waals radii (1.32 Å for H, and at least 2.4 Å for metals) and no surface tensions. The values in a vacuum are on the same structures. There most ions with two or more negative charges don't bind their last electrons, which only the basis holds in. CCSD(T) is a composite estimate of its basis limit in a vacuum, with ωB97M-V's solvation energy added: Hartree–Fock in quadruple zeta, MP2's correlation extrapolated from triple and quadruple zeta (both by PySCF), and Psi4's DLPNO-CCSD(T) less its local MP2 in triple zeta, with its normal cut-offs, but for a tight one on pairs and looser ones on triples. The bases are jun-cc-pV(n+d)Z for H, B to F and Al to Cl, cc-pwCVnZ for the d block, and aug-cc-pwCVnZ less its highest diffuse shell for the heavier p block, with core potentials from Cu on. The d block's outer cores and the heavier p block's d shells are correlated, and other cores are frozen. On 14 small reactions of ours, the local approximation was 0.014 eV (0.6% of their mean size) from canonical CCSD(T) on average, and at most 0.04 eV (3%), and bound every complex a little too weakly.", "charges_and_bond_orders": "Charges, Wiberg's bond orders (both in intrinsic atomic orbitals) and frontier levels are ωB97M-V's in SMD. Atoms are numbered by their lines in that point's own structure, and angles are in degrees.", "free_energies": "A free energy adds to each method's energy the zero-point and thermal terms of a rigid rotor and harmonic oscillator, with Grimme's free-rotor entropy for soft modes, at 1 mol/L. Each state is the lowest arrangement that was found for it, with no symmetry number or entropy of conformers, so values are for one bond. Changes of conformer and of hydrogen bonds, the moves of protons away from an intermediate's centre or within the reactants' and products' complexes, and a metal's uptake of water are all taken to be fast.", "barriers_and_rates": "The barrier is the largest rise in free energy along the path, from the separate reactants, their complex, or any intermediate that is reached before that rise's top. B3LYP-D4, with estimated thermal terms, judges which minima off the path are so reached. But where such a minimum seemed deep enough to raise the barrier, and its way in lay within about 30 kJ/mol of that top, ωB97M-V at 25 °C settles it for all methods. Every method's barrier is along the path that is lowest by ωB97M-V, which needn't be its own lowest. Rates are Eyring's, with no tunnelling or recrossing. The continuum is that of pure water at 25 °C at every temperature, which is a rough stand-in for a hot or concentrated bath, and its own entropy is counted in the energy. Bringing molecules together costs a gas's entropy here, so a barrier from the separate reactants probably grows too fast with temperature, by roughly 15 kJ/mol in 100 K, and these rates give no reliable activation energy."}, "known_errors": "These calculations missed their check against measurements, in every method. On 31 measured rates of molecules in water, ωB97M-V's barriers are 13 kJ/mol (17%) off on average, which is over a hundredfold in rate. It orders 49 of 53 clearly different pairs of molecules' rates rightly, but its differences are about as far off as the measured ones are large. Against 19 etch rates of Si, Ge and their compounds, each taken as one site's barrier, it's 27 kJ/mol (30%) off, and orders only 16 of 21 clear pairs rightly, so it doesn't predict selectivities. Its 22 activation energies are 30 kJ/mol (51%) too low on average. No molecule tested an oxidation, fluoride's attack on Si, or any bond of Si or Ge but Si–O, and nothing tested HfO₂, ZrO₂, a low-k film or any III–V compound but AlN. In our oxidations by peroxides, ωB97M-V is on average 14 kJ/mol (about 12% of the barrier) above CCSD(T) at 100 highest saddles whose O–O is over 1.7 Å, by up to 49, but on average level with it at 292 shorter ones. So a barrier with a long O–O is probably too high, and its choice between two mechanisms with unlike O–O lengths is unreliable. The products' complex is the lowest oxidised form that was found, which may lie further steps beyond the last saddle. In our own tests, three new searches in place of the one, with an earlier and less thorough way of following them up, moved 102 barriers by 4 kJ/mol (6%) on average, 13 of them by over 10, and by at most 26. Converging and vibrating the structures again in a triple-zeta basis on every atom moved 21 smaller cases' barriers by 1.2 kJ/mol (1.4%) on average, and by at most 4. The forces leave out the grid's response. Adding it, on a finer grid, moved 34 structures' free energies by 0.3 kJ/mol on average (0.4% of a typical barrier), and by at most 3.", "separate_reactants": {"about": "The zero of every level is the cluster alone at 1 mol/L, and the etchant together with its waters at 1 mol/L, each in the continuum.", "cluster": {"centre": "Si2", "centre's_charge": 1.86, "centre's_neighbours": [{"atoms": "Si2–C5", "group": "CH₂(Si), which leaves", "length_ang": 1.842, "bond_order": 0.78, "charge": -1.14}, {"atoms": "Si2–O1", "group": "OH", "length_ang": 1.65, "bond_order": 0.75, "charge": -0.92, "hydrogen_bonds_accepted": 0, "angle_from_the_leaving_atom": 107}, {"atoms": "Si2–O3", "group": "OH", "length_ang": 1.645, "bond_order": 0.75, "charge": -0.92, "hydrogen_bonds_accepted": 0, "angle_from_the_leaving_atom": 108}, {"atoms": "Si2–O4", "group": "OH", "length_ang": 1.652, "bond_order": 0.75, "charge": -0.91, "hydrogen_bonds_accepted": 0, "angle_from_the_leaving_atom": 115}], "highest_filled_eV": -10.857, "lowest_empty_eV": 0.716}, "etchant_with_its_waters": {"molecules": "C₂H₄O₃ + 3 H₂O", "highest_filled_eV": -11.032}}, "mechanism": "oxidation in several steps", "lowest_path_found": [{"point": "the reactants' complex", "molecules": "Si₂CH₈O₃ + C₂H₄O₃ + 3 H₂O", "free_energy_at_25_C_kJ_per_mol": {"ωB97M-V": 15.4, "PBE0-D3(BJ)": 12.0, "r²SCAN-D4": 9.8, "LC-ωPBE-D3(BJ)": 17.5, "ωB97M-V in C-PCM": 22.3}, "energy_without_thermal_terms_by_ωB97M-V_kJ_per_mol": -51.6, "centre": "Si2", "centre's_charge": 1.83, "centre's_neighbours": [{"atoms": "Si2–C5", "group": "CH₂(Si), which leaves", "length_ang": 1.843, "bond_order": 0.79, "charge": -1.13}, {"atoms": "Si2–O1", "group": "OH", "length_ang": 1.639, "bond_order": 0.78, "charge": -0.93, "hydrogen_bonds_accepted": 0, "angle_from_the_leaving_atom": 109}, {"atoms": "Si2–O3", "group": "OH", "length_ang": 1.662, "bond_order": 0.71, "charge": -0.9, "hydrogen_bonds_accepted": 1, "angle_from_the_leaving_atom": 111}, {"atoms": "Si2–O4", "group": "OH", "length_ang": 1.649, "bond_order": 0.76, "charge": -0.92, "hydrogen_bonds_accepted": 0, "angle_from_the_leaving_atom": 109}]}, {"point": "saddle 1", "what": "Between the two ends of its descents, Si2–O7 forms and H31 moves from O14 to O1.", "unstable_mode_per_cm": "110i", "that_mode_mostly_changes": ["Si2–O7"], "free_energy_at_25_C_kJ_per_mol": {"ωB97M-V": 99.2, "PBE0-D3(BJ)": 96.3, "r²SCAN-D4": 88.1, "LC-ωPBE-D3(BJ)": 101.1, "ωB97M-V in C-PCM": 115.6}, "energy_without_thermal_terms_by_ωB97M-V_kJ_per_mol": 39.3, "centre": "Si2", "centre's_charge": 1.81, "centre's_neighbours": [{"atoms": "Si2–C5", "group": "CH₂(Si), which leaves", "length_ang": 1.857, "bond_order": 0.76, "charge": -1.13}, {"atoms": "Si2–O1", "group": "OH", "length_ang": 1.71, "bond_order": 0.61, "charge": -0.85, "hydrogen_bonds_accepted": 1, "angle_from_the_leaving_atom": 104}, {"atoms": "Si2–O3", "group": "OH", "length_ang": 1.642, "bond_order": 0.79, "charge": -0.92, "hydrogen_bonds_accepted": 0, "angle_from_the_leaving_atom": 118}, {"atoms": "Si2–O4", "group": "OH", "length_ang": 1.668, "bond_order": 0.7, "charge": -0.87, "hydrogen_bonds_accepted": 1, "angle_from_the_leaving_atom": 117}, {"atoms": "Si2–O7", "group": "O(O)", "length_ang": 2.42, "bond_order": 0.18, "charge": -0.57, "hydrogen_bonds_accepted": 1, "angle_from_the_leaving_atom": 79}], "other_changing_bonds": [{"atoms": "O1–H31", "length_ang": 1.472, "bond_order": 0.21}, {"atoms": "O14–H31", "length_ang": 1.046, "bond_order": 0.61}]}, {"point": "intermediate 1", "what": "an adduct", "molecules": "Si₂C₃H₁₂O₆ + 3 H₂O", "free_energy_at_25_C_kJ_per_mol": {"ωB97M-V": 54.9, "PBE0-D3(BJ)": 57.0, "r²SCAN-D4": 49.9, "LC-ωPBE-D3(BJ)": 58.1, "ωB97M-V in C-PCM": 57.5}, "energy_without_thermal_terms_by_ωB97M-V_kJ_per_mol": -10.1, "centre": "Si2", "centre's_charge": 1.77, "centre's_neighbours": [{"atoms": "Si2–C5", "group": "CH₂(Si), which leaves", "length_ang": 1.869, "bond_order": 0.75, "charge": -1.11}, {"atoms": "Si2–O1", "group": "OH", "length_ang": 1.669, "bond_order": 0.73, "charge": -0.91, "hydrogen_bonds_accepted": 0, "angle_from_the_leaving_atom": 123}, {"atoms": "Si2–O3", "group": "OH", "length_ang": 1.678, "bond_order": 0.7, "charge": -0.88, "hydrogen_bonds_accepted": 1, "angle_from_the_leaving_atom": 120}, {"atoms": "Si2–O4", "group": "OH₂", "length_ang": 1.89, "bond_order": 0.4, "charge": -0.72, "hydrogen_bonds_accepted": 0, "angle_from_the_leaving_atom": 90}, {"atoms": "Si2–O7", "group": "O(O)", "length_ang": 1.839, "bond_order": 0.5, "charge": -0.54, "hydrogen_bonds_accepted": 0, "angle_from_the_leaving_atom": 88}]}, {"point": "saddle 2", "what": "Between the two ends of its descents, C5–O7 forms, Si2–C5 breaks, O7–O8 breaks, H23 moves from O14 to O11, H28 moves from O12 to O14 and H31 moves from O4 to O12.", "unstable_mode_per_cm": "510i", "that_mode_mostly_changes": ["O7–O8", "C5–O7"], "free_energy_at_25_C_kJ_per_mol": {"ωB97M-V": 155.6, "PBE0-D3(BJ)": 134.0, "r²SCAN-D4": 89.6, "LC-ωPBE-D3(BJ)": 181.0, "ωB97M-V in C-PCM": 165.5}, "energy_without_thermal_terms_by_ωB97M-V_kJ_per_mol": 89.2, "centre": "Si2", "centre's_charge": 1.83, "centre's_neighbours": [{"atoms": "Si2–C5", "group": "CH₂(Si), which leaves", "length_ang": 2.076, "bond_order": 0.46, "charge": -0.97}, {"atoms": "Si2–O1", "group": "OH", "length_ang": 1.658, "bond_order": 0.74, "charge": -0.91, "hydrogen_bonds_accepted": 0, "angle_from_the_leaving_atom": 96}, {"atoms": "Si2–O3", "group": "OH", "length_ang": 1.668, "bond_order": 0.7, "charge": -0.89, "hydrogen_bonds_accepted": 1, "angle_from_the_leaving_atom": 97}, {"atoms": "Si2–O4", "group": "OH₂", "length_ang": 1.794, "bond_order": 0.49, "charge": -0.71, "hydrogen_bonds_accepted": 0, "angle_from_the_leaving_atom": 169}, {"atoms": "Si2–O7", "group": "O(O)", "length_ang": 1.672, "bond_order": 0.68, "charge": -0.53, "hydrogen_bonds_accepted": 0, "angle_from_the_leaving_atom": 71}], "other_changing_bonds": [{"atoms": "O4–H31", "length_ang": 1.029, "bond_order": 0.64}, {"atoms": "C5–O7", "length_ang": 2.206, "bond_order": 0.28}, {"atoms": "O7–O8", "length_ang": 1.758, "bond_order": 0.58}, {"atoms": "O12–H31", "length_ang": 1.53, "bond_order": 0.19}]}, {"point": "the products' complex", "molecules": "Si₂CH₈O₄ + C₂H₄O₂ + 3 H₂O", "free_energy_at_25_C_kJ_per_mol": {"ωB97M-V": -301.0, "PBE0-D3(BJ)": -298.2, "r²SCAN-D4": -298.3, "LC-ωPBE-D3(BJ)": -298.8, "ωB97M-V in C-PCM": -296.2}, "energy_without_thermal_terms_by_ωB97M-V_kJ_per_mol": -370.7, "centre": "Si2", "centre's_charge": 1.94, "centre's_neighbours": [{"atoms": "Si2–C5", "group": "CH₂(O)(Si), which leaves", "length_ang": 2.746, "bond_order": 0, "charge": -0.42}, {"atoms": "Si2–O1", "group": "OH", "length_ang": 1.637, "bond_order": 0.75, "charge": -0.92, "hydrogen_bonds_accepted": 0}, {"atoms": "Si2–O3", "group": "OH", "length_ang": 1.625, "bond_order": 0.78, "charge": -0.94, "hydrogen_bonds_accepted": 0}, {"atoms": "Si2–O4", "group": "OH", "length_ang": 1.623, "bond_order": 0.78, "charge": -0.94, "hydrogen_bonds_accepted": 0}, {"atoms": "Si2–O7", "group": "O(C)", "length_ang": 1.653, "bond_order": 0.67, "charge": -0.74, "hydrogen_bonds_accepted": 1}]}], "barrier": {"at_25_C_kJ_per_mol": {"ωB97M-V": 155.6, "PBE0-D3(BJ)": 134.0, "r²SCAN-D4": 89.6, "LC-ωPBE-D3(BJ)": 181.0, "ωB97M-V in C-PCM": 165.5}, "range_over_the_methods_kJ_per_mol": 91.4, "that_range_as_percent_of_ωB97M-V's_barrier": 59, "by_ωB97M-V_it_runs": "from the separate reactants to saddle 2", "its_parts_by_ωB97M-V_kJ_per_mol": {"energy_in_a_vacuum": 92.1, "the_continuum": -2.9, "zero_point_energy": 8.0, "thermal_enthalpy": -2.5, "minus_T_times_entropy": 60.9}, "the_same_rise_by_the_structures'_B3LYP-D4_kJ_per_mol": 129.0}, "rates": [{"celsius": 25, "barrier_by_ωB97M-V_kJ_per_mol": 155.6, "log10_of_the_rate_per_second_with_1_mol_per_L_of_etchant": {"ωB97M-V": -14.5, "PBE0-D3(BJ)": -10.7, "r²SCAN-D4": -2.9, "LC-ωPBE-D3(BJ)": -18.9, "ωB97M-V in C-PCM": -16.2}, "log10_of_the_dilute_rate_constant_from_the_separate_reactants_by_ωB97M-V_L_per_mol_s": -14.5}, {"celsius": 80, "barrier_by_ωB97M-V_kJ_per_mol": 167.1, "log10_of_the_rate_per_second_with_1_mol_per_L_of_etchant": {"ωB97M-V": -11.8, "PBE0-D3(BJ)": -8.6, "r²SCAN-D4": -2.1, "LC-ωPBE-D3(BJ)": -15.6, "ωB97M-V in C-PCM": -13.3}}], "another_path": {"mechanism": "oxidation in several steps", "points": ["the reactants' complex", {"point": "saddle 3", "what": "Between the two ends of its descents, Si2–O7 forms.", "unstable_mode_per_cm": "106i", "that_mode_mostly_changes": ["Si2–O7"], "free_energy_at_25_C_kJ_per_mol": {"ωB97M-V": 96.3, "PBE0-D3(BJ)": 94.4, "r²SCAN-D4": 86.2, "LC-ωPBE-D3(BJ)": 101.4, "ωB97M-V in C-PCM": 110.8}, "energy_without_thermal_terms_by_ωB97M-V_kJ_per_mol": 24.6, "centre": "Si2", "centre's_charge": 1.79, "centre's_neighbours": [{"atoms": "Si2–C5", "group": "CH₂(Si), which leaves", "length_ang": 1.851, "bond_order": 0.79, "charge": -1.11}, {"atoms": "Si2–O1", "group": "OH", "length_ang": 1.677, "bond_order": 0.69, "charge": -0.86, "hydrogen_bonds_accepted": 1, "angle_from_the_leaving_atom": 119}, {"atoms": "Si2–O3", "group": "OH", "length_ang": 1.677, "bond_order": 0.69, "charge": -0.93, "hydrogen_bonds_accepted": 0, "angle_from_the_leaving_atom": 101}, {"atoms": "Si2–O4", "group": "OH", "length_ang": 1.674, "bond_order": 0.7, "charge": -0.88, "hydrogen_bonds_accepted": 1, "angle_from_the_leaving_atom": 120}, {"atoms": "Si2–O7", "group": "O(O)", "length_ang": 2.411, "bond_order": 0.18, "charge": -0.64, "hydrogen_bonds_accepted": 0, "angle_from_the_leaving_atom": 79}]}, {"point": "intermediate 2", "what": "an adduct", "molecules": "Si₂C₃H₁₁O₆⁻ + H₃O⁺ + 2 H₂O", "free_energy_at_25_C_kJ_per_mol": {"ωB97M-V": 86.5, "PBE0-D3(BJ)": 82.1, "r²SCAN-D4": 71.3, "LC-ωPBE-D3(BJ)": 88.8, "ωB97M-V in C-PCM": 92.1}, "energy_without_thermal_terms_by_ωB97M-V_kJ_per_mol": 10.9, "centre": "Si2", "centre's_charge": 1.76, "centre's_neighbours": [{"atoms": "Si2–C5", "group": "CH₂(Si), which leaves", "length_ang": 1.879, "bond_order": 0.75, "charge": -1.11}, {"atoms": "Si2–O1", "group": "OH", "length_ang": 1.752, "bond_order": 0.57, "charge": -0.9, "hydrogen_bonds_accepted": 1, "angle_from_the_leaving_atom": 97}, {"atoms": "Si2–O3", "group": "OH", "length_ang": 1.699, "bond_order": 0.67, "charge": -0.85, "hydrogen_bonds_accepted": 1, "angle_from_the_leaving_atom": 122}, {"atoms": "Si2–O4", "group": "OH", "length_ang": 1.699, "bond_order": 0.67, "charge": -0.88, "hydrogen_bonds_accepted": 1, "angle_from_the_leaving_atom": 121}, {"atoms": "Si2–O7", "group": "O(O)", "length_ang": 1.914, "bond_order": 0.43, "charge": -0.56, "hydrogen_bonds_accepted": 0, "angle_from_the_leaving_atom": 84}], "imaginary_modes_counted_as_real_per_cm": ["20i"]}, {"point": "saddle 4", "what": "Between the two ends of its descents, C5–O7 forms, Si2–C5 breaks and O7–O8 breaks.", "unstable_mode_per_cm": "473i", "that_mode_mostly_changes": ["O7–O8", "C5–O7"], "free_energy_at_25_C_kJ_per_mol": {"ωB97M-V": 161.8, "PBE0-D3(BJ)": 136.3, "r²SCAN-D4": 94.8, "LC-ωPBE-D3(BJ)": 183.0, "ωB97M-V in C-PCM": 171.1}, "energy_without_thermal_terms_by_ωB97M-V_kJ_per_mol": 93.3, "centre": "Si2", "centre's_charge": 1.8, "centre's_neighbours": [{"atoms": "Si2–C5", "group": "CH₂(Si), which leaves", "length_ang": 2.058, "bond_order": 0.49, "charge": -0.97}, {"atoms": "Si2–O1", "group": "OH", "length_ang": 1.673, "bond_order": 0.71, "charge": -0.92, "hydrogen_bonds_accepted": 0, "angle_from_the_leaving_atom": 92}, {"atoms": "Si2–O3", "group": "OH", "length_ang": 1.732, "bond_order": 0.61, "charge": -0.88, "hydrogen_bonds_accepted": 1, "angle_from_the_leaving_atom": 167}, {"atoms": "Si2–O4", "group": "OH", "length_ang": 1.694, "bond_order": 0.64, "charge": -0.87, "hydrogen_bonds_accepted": 1, "angle_from_the_leaving_atom": 90}, {"atoms": "Si2–O7", "group": "O(O)", "length_ang": 1.692, "bond_order": 0.64, "charge": -0.52, "hydrogen_bonds_accepted": 0, "angle_from_the_leaving_atom": 71}], "other_changing_bonds": [{"atoms": "C5–O7", "length_ang": 2.202, "bond_order": 0.25}, {"atoms": "O7–O8", "length_ang": 1.734, "bond_order": 0.62}]}, "the products' complex"], "barrier_at_25_C_kJ_per_mol": {"ωB97M-V": 161.8, "PBE0-D3(BJ)": 136.3, "r²SCAN-D4": 94.8, "LC-ωPBE-D3(BJ)": 183.0, "ωB97M-V in C-PCM": 171.1}}, "net_reaction": {"about": "That bond's reaction with the neutral reagent, between separate molecules in the continuum with no explicit water, each at 1 mol/L but for water, which is pure. The path's own products may differ from these, as by taking up water. Against eight measured equilibria, ωB97M-V's net reactions are 28 kJ/mol (109%) too favourable for the four in which HF replaces a borate's OH, and 6 (47%) off on average for the rest.", "smiles": "CC(=O)OO + O[Si](O)(O)C[SiH3] >> CC(=O)O + O[Si](O)(O)OC[SiH3]", "free_energy_at_25_C_kJ_per_mol": {"ωB97M-V": -310.3, "PBE0-D3(BJ)": -300.4, "r²SCAN-D4": -297.3, "LC-ωPBE-D3(BJ)": -308.1, "CCSD(T)": -315.7, "ωB97M-V in C-PCM": -310.1}, "energy_without_thermal_terms_by_ωB97M-V_kJ_per_mol": -317.0}, "starts_in_the_search": 6400, "series": ["Si–CH₂SiH₃, with OH or F on the centre, in which what changes is the number of F groups on the centre", "Si(OH)₃ bound to a bridging C, in which what changes is the group that leaves", "Si(OH)–CH₂SiH₃, with OH or CH₂SiH₃ on the centre, in which what changes is the number of CH₂SiH₃ groups on the centre", "Si(OH)₃ bound to SiH₃ through a bridge, in which what changes is the bridge", "Si(OH)₃–CH₂SiH₃ with each etchant"], "structures_ang": {"the separate cluster": ["O -1.089 -1.054 -1.231", "Si 0.405 -0.538 -0.759", "O 1.176 -1.625 0.206", "O 1.382 -0.367 -2.080", "C 0.154 1.007 0.211", "Si -0.851 0.900 1.792", "H -1.162 -1.797 -1.848", "H 1.518 -2.446 -0.178", "H 1.048 0.132 -2.840", "H -0.332 1.747 -0.449", "H 1.149 1.413 0.467", "H -0.219 -0.029 2.763", "H -0.950 2.239 2.430", "H -2.228 0.418 1.516"], "the reactants' complex": ["O 1.345 -0.011 1.705", "Si -0.290 0.109 1.735", "O -0.947 -1.027 0.715", "O -0.814 1.582 1.211", "C -0.867 -0.155 3.465", "Si -0.207 -1.662 4.365", "O -2.840 -0.136 -0.891", "O -2.127 -0.312 -2.118", "C -1.222 0.654 -2.366", "C -0.522 0.412 -3.665", "O -1.004 1.579 -1.604", "O 2.473 0.150 -0.764", "O 1.616 2.563 -1.651", "O 0.749 -1.960 -1.114", "H 1.817 0.076 0.838", "H -0.334 -1.440 0.038", "H -2.190 -0.516 -0.218", "H -0.612 0.739 4.062", "H -1.970 -0.219 3.448", "H -0.435 -2.900 3.574", "H -0.886 -1.826 5.677", "H 1.251 -1.536 4.616", "H 1.885 2.797 -2.553", "H -0.514 1.350 -4.239", "H -0.992 -0.392 -4.242", "H 0.521 0.142 -3.435", "H 2.240 1.038 -1.143", "H 3.433 0.059 -0.855", "H 0.661 2.349 -1.718", "H -0.965 1.668 0.247", "H 1.412 -1.229 -1.129", "H 0.337 -1.950 -1.992"], "saddle 1": ["O 0.227 -2.277 1.278", "Si -0.203 -1.003 0.222", "O -0.383 -1.871 -1.160", "O 1.217 -0.153 0.429", "C -1.724 -0.281 1.003", "Si -1.430 0.875 2.447", "O -0.620 0.893 -1.222", "O 0.338 1.286 -2.227", "C 0.302 0.564 -3.343", "C 1.247 1.088 -4.384", "O -0.423 -0.413 -3.495", "O -2.955 1.843 -2.097", "O 2.724 -0.065 2.670", "O 1.366 -1.980 3.498", "H -0.300 -3.088 1.219", "H -0.567 -1.343 -1.969", "H 1.188 0.708 -0.017", "H -2.335 -1.125 1.370", "H -2.332 0.259 0.261", "H -0.674 2.082 2.024", "H -0.657 0.204 3.525", "H -2.721 1.326 3.030", "H -3.093 2.674 -1.621", "H 1.851 1.924 -4.010", "H 0.655 1.419 -5.252", "H 1.900 0.266 -4.715", "H 0.726 -1.663 4.161", "H -2.081 1.497 -1.756", "H 2.265 -0.031 1.789", "H 3.647 -0.299 2.483", "H 0.840 -2.149 2.610", "H 2.004 -1.168 3.251"], "intermediate 1": ["O -1.020 -1.533 0.310", "Si 0.055 -0.260 0.406", "O 0.191 0.712 -0.955", "O -1.445 0.756 0.944", "C 0.950 0.211 1.978", "Si 0.501 -0.833 3.463", "O 1.518 -1.286 -0.029", "O 1.298 -2.268 -1.064", "C 1.666 -1.865 -2.294", "C 1.584 -2.993 -3.277", "O 2.020 -0.727 -2.546", "O -3.539 0.716 -0.677", "O -1.077 3.295 1.484", "O 0.242 3.448 -0.878", "H -0.646 -2.361 -0.023", "H 0.926 0.437 -1.539", "H -2.237 0.724 0.330", "H 0.736 1.264 2.225", "H 2.039 0.124 1.835", "H 0.812 -2.267 3.222", "H 1.265 -0.402 4.665", "H -0.945 -0.727 3.788", "H 0.208 2.464 -0.976", "H 2.614 -3.294 -3.530", "H 1.046 -3.856 -2.867", "H 1.097 -2.631 -4.193", "H -3.975 -0.152 -0.674", "H -3.259 0.845 -1.598", "H -0.455 3.433 2.215", "H -1.301 1.723 1.197", "H -0.567 3.505 0.659", "H -0.305 3.795 -1.599"], "saddle 2": ["O -1.210 2.781 -0.794", "Si -0.456 1.308 -0.894", "O -0.798 0.346 -2.213", "O -1.830 0.562 -0.014", "C 1.349 2.051 -1.602", "Si 2.857 0.979 -1.799", "O 0.764 0.855 0.156", "O 0.328 0.005 1.632", "C 0.787 -1.212 1.667", "C 0.461 -1.922 2.965", "O 1.404 -1.770 0.756", "O -2.180 -1.972 0.014", "O -2.034 1.306 2.473", "O -0.018 -2.347 -1.579", "H -0.684 3.551 -1.054", "H -0.299 0.517 -3.024", "H -2.000 0.882 0.931", "H 1.579 2.973 -1.049", "H 0.934 2.329 -2.591", "H 3.778 1.542 -2.829", "H 3.624 0.875 -0.533", "H 2.488 -0.387 -2.251", "H 0.604 -2.150 -0.846", "H 0.113 -1.232 3.744", "H -0.333 -2.655 2.749", "H 1.352 -2.469 3.306", "H -3.005 -2.229 -0.425", "H -1.450 -2.283 -0.584", "H -2.729 0.850 2.973", "H -1.206 0.842 2.701", "H -1.975 -0.456 -0.022", "H -0.214 -1.468 -1.962"], "the products' complex": ["O -2.022 2.817 1.979", "Si -1.568 1.858 0.731", "O -2.895 1.162 0.102", "O -0.763 2.874 -0.246", "C 0.805 0.746 1.552", "Si 1.205 -0.277 3.089", "O -0.594 0.615 1.217", "O 0.865 -2.419 -0.484", "C 1.116 -1.549 -1.433", "C 2.530 -1.553 -1.930", "O 0.261 -0.764 -1.861", "O -1.379 -1.991 0.738", "O -2.468 -0.859 -1.614", "O 0.739 1.916 -2.239", "H -2.576 2.434 2.675", "H -1.497 -0.851 -1.788", "H -0.200 2.516 -0.986", "H 1.064 1.802 1.737", "H 1.413 0.415 0.694", "H 2.656 -0.153 3.383", "H 0.870 -1.704 2.860", "H 0.419 0.223 4.245", "H -1.176 -1.062 1.001", "H 3.131 -0.943 -1.235", "H 2.587 -1.107 -2.930", "H 2.944 -2.571 -1.928", "H -2.050 -1.888 0.037", "H -0.059 -2.282 -0.063", "H -2.782 0.435 -0.567", "H -2.903 -0.868 -2.479", "H 1.677 2.090 -2.063", "H 0.650 0.936 -2.191"], "saddle 3": ["O 0.264 1.019 1.243", "Si -1.059 -0.011 1.259", "O -0.804 -0.783 2.725", "O -0.860 -1.323 0.238", "C -2.741 0.712 1.533", "Si -4.173 -0.427 1.137", "O -1.448 1.099 -0.845", "O -0.727 0.566 -1.978", "C 0.518 0.994 -2.106", "C 1.220 0.396 -3.287", "O 1.042 1.781 -1.317", "O 3.639 1.294 -0.572", "O 1.730 -2.315 0.353", "O 2.607 -0.101 1.306", "H 0.359 1.504 0.392", "H -0.014 -1.337 2.800", "H -0.990 -1.129 -0.704", "H -2.814 0.982 2.601", "H -2.873 1.635 0.948", "H -4.203 -0.776 -0.307", "H -5.468 0.221 1.477", "H -4.081 -1.692 1.913", "H 1.783 -3.076 0.952", "H 2.013 -0.270 -2.911", "H 1.700 1.202 -3.862", "H 0.535 -0.173 -3.927", "H 2.788 1.560 -0.996", "H 4.117 0.785 -1.246", "H 2.360 -1.032 0.943", "H 0.770 -2.088 0.295", "H 1.709 0.375 1.388", "H 3.104 0.406 0.556"], "intermediate 2": ["O 0.436 -0.843 1.991", "Si -0.621 -0.418 0.660", "O 0.336 -1.377 -0.365", "O -0.203 1.222 0.803", "C -2.215 -1.068 1.414", "Si -3.064 0.153 2.546", "O -1.736 0.011 -0.834", "O -1.147 0.909 -1.805", "C -0.608 0.301 -2.869", "C -0.110 1.294 -3.876", "O -0.522 -0.913 -2.978", "O 2.815 -0.745 -0.451", "O 2.361 1.752 -0.064", "O 3.020 -1.449 1.983", "H 0.255 -0.353 2.805", "H -0.028 -1.459 -1.270", "H -0.723 1.820 0.246", "H -1.985 -1.971 2.002", "H -2.948 -1.350 0.641", "H -3.492 1.367 1.802", "H -2.157 0.590 3.642", "H -4.274 -0.440 3.175", "H 1.832 -1.048 -0.511", "H 0.981 1.176 -3.962", "H -0.352 2.325 -3.594", "H -0.556 1.053 -4.852", "H 3.071 -1.067 0.496", "H 2.742 0.277 -0.374", "H 1.435 1.647 0.275", "H 2.282 2.290 -0.867", "H 2.034 -1.283 2.065", "H 3.143 -2.400 2.129"], "saddle 4": ["O -1.691 -1.998 1.664", "Si -0.875 -0.750 0.904", "O -1.898 -0.598 -0.485", "O -1.261 0.813 1.429", "C 0.667 -0.827 2.265", "Si 0.023 -0.167 3.905", "O 0.549 -1.169 0.092", "O 0.386 -1.666 -1.561", "C 1.216 -1.060 -2.352", "C 1.251 -1.645 -3.746", "O 1.931 -0.098 -2.039", "O -1.589 1.684 -1.852", "O 0.715 2.642 1.168", "O 0.840 2.167 -1.323", "H -2.541 -2.221 1.257", "H -1.766 -1.290 -1.151", "H -2.015 1.224 0.977", "H 1.555 -0.225 2.022", "H 0.993 -1.866 2.407", "H -1.370 -0.565 4.221", "H 0.888 -0.714 4.993", "H 0.120 1.312 3.978", "H 1.311 1.295 -1.492", "H 2.268 -2.026 -3.929", "H 0.523 -2.455 -3.878", "H 1.055 -0.837 -4.467", "H -1.751 0.813 -1.389", "H -1.737 1.516 -2.795", "H 1.496 2.355 1.668", "H 0.001 1.990 1.393", "H 0.863 2.365 -0.307", "H -0.158 2.000 -1.574"]}, "run_times": ["search by a learned potential (OrbMol-v2) plus a model of solvation (32 atoms): 710 s on 32 vCPUs (AMD EPYC).", "convergence of saddles, with the descents to their ends, by B3LYP-D4 in C-PCM water, in PySCF, 5 runs (32 atoms): 304 to 1,240 s each on 16 vCPUs (AMD EPYC).", "relaxation of the lowest candidates by B3LYP-D4 in C-PCM water, in PySCF, 4 runs (32 atoms): 407 to 571 s each on 16 vCPUs (AMD EPYC, Intel Xeon).", "vibrations by B3LYP-D4 in C-PCM water, in PySCF, 8 runs (32 atoms): 789 to 1,303 s each on 32 vCPUs (AMD EPYC, Intel Xeon).", "search by a learned potential (OrbMol-v2) plus a model of solvation, 3 runs (14 to 18 atoms): 36 to 634 s each on 16 vCPUs (AMD EPYC, Intel Xeon).", "relaxation of the lowest candidates by B3LYP-D4 in C-PCM water, in PySCF, 5 runs (8 to 18 atoms): 30 to 429 s each on 4 vCPUs (AMD EPYC).", "vibrations by B3LYP-D4 in C-PCM water, in PySCF, 3 runs (8 to 14 atoms): 50 to 440 s each on 4 vCPUs (AMD EPYC).", "vibrations by B3LYP-D4 in C-PCM water, in PySCF, 2 runs (15 to 18 atoms): 154 to 214 s each on 16 vCPUs (AMD EPYC, Intel Xeon).", "search by a learned potential (OrbMol-v2) plus a model of solvation, 2 runs (8 to 9 atoms): 22 to 279 s each on 4 vCPUs (AMD EPYC).", "def2-TZVPD single points in PySCF, in four functionals in SMD water, and in ωB97M-V also in C-PCM and a vacuum, 8 runs (32 atoms): 778 to 1,106 s each on 8 vCPUs (AMD EPYC, Intel Xeon).", "def2-TZVPD single points in PySCF, in four functionals in SMD water, and in ωB97M-V also in C-PCM and a vacuum, 5 runs (8 to 18 atoms): 44 to 325 s each on 4 vCPUs (AMD EPYC)."]}